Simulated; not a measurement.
{"formula": "Ba3Fe3TaSi2O14", "space_group": "P321", "property": "magnetic ground state among collinear orders", "method": {"name": "r²SCAN+U (U = 2.5 eV on Fe)", "program": "dft", "known_error": "On oxides and halides with a U in our tests, it told rightly whether a magnet has a net moment or is an antiferromagnet in 158 of 184, missed measured ordered moments by 0.3 μB on average, and gave an order to 10 of 11 that really have none."}, "notes": ["The moments are spins alone, and a site's is that within a sphere whose radius is about 0.4 of its atom's shortest bond.", "A label such as O2 counts that element's sites, in the structure's order.", "The values with spin–orbit coupling rest on a further run, with no atom moved and the spins started along c. All the others leave it out.", "In our tests on oxides, the gap in r²SCAN with a U missed measured ones by 0.5 eV on average, and was about as often too wide as too narrow."], "caution": "Some of these results are doubtful; see the notes after them.", "structure": {"cell": {"a": 8.58, "c": 5.248}, "sites": [["Ba", "3e", 0.4321, 0, 0], ["Fe", "3f", 0.7477, 0, 0.5], ["Ta", "1a", 0, 0, 0], ["Si", "2d", "1/3", "2/3", 0.5232], ["O", "2d", "1/3", "2/3", 0.2188], ["O", "6g", 0.101, 0.2158, 0.2233], ["O", "6g", 0.177, 0.7017, 0.6474]], "relaxed_in": "r²SCAN+U (U = 2.5 eV on Fe)", "starting_structure": "a calculated one from the Materials Project"}, "values": {"magnetic_order": "ferrimagnetic", "kind_of_order_is_decided_in_this_method": false, "net_moment_μB_per_formula_unit": 5.0, "magnetisation_T": 0.17, "site_moments_μB": {"Fe": [3.81, -3.81], "O2": [0.15, -0.13], "O3": [0.11, -0.1]}, "with_spin_orbit": {"sizes_of_spin_moments_μB": {"Fe": 3.81, "O": {"from": 0.0, "to": 0.15}}, "net_spin_moment_μB_per_formula_unit": 5.0}, "without_it_on_the_same_k_points": {"sizes_of_spin_moments_μB": {"Fe": 3.81, "O": {"from": 0.0, "to": 0.15}}, "net_spin_moment_μB_per_formula_unit": 5.0}, "list_of_orders": [{"order": "the ground state's order (spins opposed in 2/3 of the Fe–Fe pairs at 3.75 Å, none at 5.25 Å and 2/3 at 5.65 Å)", "energy_meV_per_magnetic_atom": -19.5}, {"order": "spins opposed in 2/3 of the Fe–Fe pairs at 3.75 Å, all at 5.25 Å and 2/3 at 5.65 Å", "energy_meV_per_magnetic_atom": -18.2}, {"order": "spins opposed in 2/3 of the Fe–Fe pairs at 3.75 Å, none at 5.25 Å and 1/3 at 5.65 Å", "energy_meV_per_magnetic_atom": -16.3}, {"order": "spins opposed in none of the Fe–Fe pairs at 3.75 Å, all at 5.25 Å and 2/3 at 5.65 Å", "energy_meV_per_magnetic_atom": -15.5}, {"order": "parallel spins", "energy_meV_per_magnetic_atom": 0}]}, "ground_state": {"method": "r²SCAN+U", "program": "dft", "energy_above_hull_meV_per_atom": 0}, "notes_on_the_results": {"notes": ["By their coarse meshes of k-points, the list's energies can be several meV off.", "The magnetic order is undecided, since most of the net moment is that of Fe spins, alone or in chains or layers, on which the other spins' couplings largely cancel, and no order was obtained that differs only in that these alternate. The values are for the one that ends lowest. Spins are opposed in 2/3 of the Fe–Fe pairs at 3.75 Å and in none at 5.25 Å.", "This is the lowest state found from nine collinear starts. The list's distances and energies, per Fe, are from rougher runs with fewer k-points, on the structure relaxed from parallel spins. With the full k-points, and relaxed only where that promised a gain, this state lies 19.5 meV per Fe below parallel spins. The list leaves out further states, from −14.9 up.", "By our own fit to the orders' energies, the couplings compete. So a non-collinear order, which this search leaves out, is likely to be lower."]}}